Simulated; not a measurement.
{"formula": "Ba3PbO4", "space_group": "C2/m", "property": "orbital make-up of the electronic states", "method": {"name": "r²SCAN, with Löwdin's projections of the states", "program": "our DFT code", "known_error": "In our tests on 61 crystals, our DFT code and VASP agreed within 0.05 eV on a centre and 1 point on a share nine times in ten, but another choice of orbitals often changes a share by 10 to 60% of itself, and typically moves a centre by 0.1 eV, or by 0.3 for an early metal's d and 0.7 for a metal's p."}, "notes": ["Our DFT code projects the states on free atoms' orbitals, made orthogonal by Löwdin's method, and our own script averages over energy, so counts and shares are approximate.", "A shell's centre is the mean energy of the middle 80% of its filled states, over all its element's atoms, and its marks are the means around their 10% and 90% points. Its count includes its share of the bonds, so a formally empty shell has one too.", "What a shell has below the lowest energy that is counted, as in the 2s bands of N, O and F, is left out, so its count can be short.", "Energies are from the valence-band top, and states are counted down to −12 eV, or −17 for Ba 5p and Pb 6s. A shell may have gaps between its marks, so its centre is a mean and needn't be a level. Weight in a distant band can pull a mark far out, and the centre too.", "The shares of the highest filled and the lowest empty state are means over any states that are degenerate with them. Those within 0.3 eV can differ, since a flatter band nearby can outweigh that state.", "The rest of the states lies in shells that aren't named, such as most elements' outer s, or in no orbital, as between the atoms. Most metals' empty p shells aren't projected on, so their neighbours' counts and shares take in part of that weight.", "The empty d shell of Ba is projected on for the shares, and not for the counts.", "The d shell of Ba is wide enough to take in part of the neighbours' states, so its weight in the filled states can be too high.", "These states are calculated without spin–orbit coupling, which would split Ba 5p and Pb 6p.", "The remaining notes are on the crystal's structure and ground state.", "The gap in r²SCAN is typically 20 to 30% too narrow, by our tests."], "values": {"filled_shells": {"Ba 5p": {"electrons_per_atom": 5.9, "centre_eV": -11.73, "lower_mark_eV": -12.2, "upper_mark_eV": -11.2}, "Pb 6s": {"electrons_per_atom": 1.7, "centre_eV": -6.58, "lower_mark_eV": -7.5, "upper_mark_eV": -0.9}, "Pb 6p": {"electrons_per_atom": 1.3, "centre_eV": -2.57, "lower_mark_eV": -3.2, "upper_mark_eV": -0.8}, "O 2p": {"electrons_per_atom": 5.2, "centre_eV": -1.85, "lower_mark_eV": -3.2, "upper_mark_eV": -1.0}}, "shares_within_0.3_eV_of_the_valence_band_top_percent": {"O 2p": 62, "Pb 6s": 17, "Pb 6p": 14, "Ba 5d": 3, "the rest": 4}, "shares_within_0.3_eV_of_the_conduction_band_bottom_percent": {"Ba 5d": 93, "O 2p": 4, "Pb 6p": 1, "the rest": 2}, "shares_of_the_highest_filled_state_percent": {"O 2p": 63, "Pb 6s": 17, "Pb 6p": 15, "Ba 5d": 1, "the rest": 3}, "shares_of_the_lowest_empty_state_percent": {"Ba 5d": 96, "O 2p": 3, "the rest": 1}}, "structure": {"cell": {"a": 7.734, "b": 7.871, "c": 10.942, "beta": 90.01}, "sites": [["Ba", "4g", 0, 0.248, 0], ["Ba", "4h", 0, 0.2489, 0.5], ["Ba", "4i", 0.2481, 0, 0.7475], ["Pb", "4i", 0.242, 0, 0.2626], ["O", "4i", 0.2476, 0, 0.4878], ["O", "4i", 0.2469, 0, 0.9755], ["O", "8j", 0.047, 0.2042, 0.2565]], "relaxed_in": "r²SCAN", "starting_structure": "a calculated one from the Alexandria database"}, "ground_state": {"method": "r²SCAN", "program": "our DFT code", "energy_above_hull_meV_per_atom": 16, "magnetic_order": "none"}, "notes_on_the_results": {"notes": ["The highest energy at which Ba 5p holds most of the states is −11.23 eV, and the next band begins 3.60 eV above that.", "The remaining notes are on the crystal's structure and ground state.", "Another structure of this formula, one from our own calculations in space group R3m, lies 14 meV per atom below the crystal."]}, "run_times": {"this_property": ["Our DFT code, r²SCAN single point with density of states, 2 runs (16 atoms, 75 k-points, 500-point k-mesh for the density of states): 44 to 61 s each on 16 vCPUs (Intel Xeon).", "Of these, the runs added for the analysis of the shells (methods run: r²SCAN) used 12 vCPU-minutes.", "Of these, the runs added for the analysis of the band edges (methods run: r²SCAN) used 16 vCPU-minutes.", "A calculation may also rest on runs that weren't added for it."]}}